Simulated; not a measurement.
{"formula": "La2MgTiO6", "space_group": "P2_1/c", "property": "the electronic and static permittivities, Born charges and optical vibrations at Γ", "method": {"name": "the dielectric response, starting from the crystal as relaxed in LDA", "program": "our DFT code", "run_in": "LDA", "as_run": ["Our DFT code calculated the response to a field and the vibrations at Γ by perturbation theory in LDA, for the relaxed crystal."], "by_quantity": ["birefringence: LDA, of the electrons alone, at long wavelengths; in size", "refractive index: LDA, of the electrons alone, at long wavelengths"], "in_general": "Perturbation theory gives the electronic permittivity and, except in most magnets, the Born charges. Where it can't take the ground state's functional, another stands in. Harmonic vibrations give the ions' part. Against measurements, r²SCAN's electronic permittivity was typically 5% off (HSE06's 2%), at worst 31% high or 66% low, and the top frequency 3%. Across 120 crystals, r²SCAN's static permittivity was typically 4% off below 20, and 21% above. Our DFT code gives the electrons' response and force constants. A repeat uses VASP. Our own scripts take slopes where runs give only forces or Berry phases, impose symmetry and sum rules, find the modes, and apply Gonze and Lee's formulas."}, "notes": ["Our DFT code calculated the response to a field and the vibrations at Γ by perturbation theory in LDA, for the relaxed crystal."], "structure": {"cell": {"a": 5.48, "b": 5.507, "c": 9.479, "beta": 125.22}, "sites": [["La", "4e", 0.2563, 0.0341, 0.7494], ["Mg", "2a", 0, 0, 0], ["Ti", "2d", 0.5, 0, 0.5], ["O", "4e", 0.1786, 0.0173, 0.2564], ["O", "4e", 0.2624, 0.7083, 0.0407], ["O", "4e", 0.3346, 0.2198, 0.0424]], "relaxed_in": "LDA", "starting_structure": "a measured one from the Crystallography Open Database"}, "values": {"electronic_permittivity": 5.28, "static_permittivity": 30.7, "refractive_index": 2.297, "birefringence": 0.033, "lowest_optical_vibration_at_Γ_in_cm⁻¹": 88, "highest_vibration_at_Γ_without_the_longitudinal_shift_in_cm⁻¹": 721, "highest_vibration_at_Γ_with_the_longitudinal_shift_in_cm⁻¹": 721}, "notes_on_the_results": {"notes": ["Electronic permittivity ε∞, with the ions held: 5.24 along b, and from 5.22 to 5.37 in the plane of a and c, with a mean of 5.28. Well below the gap and above the vibrations, the mean gives a refractive index of 2.297, and the birefringence is 0.033.", "Born charges in e, as means over directions: La +4.30, Mg +2.41, Ti +5.16, O1 −2.71 (principal values −3.44, −2.60 and −2.07), O2 −2.67 (principal values −3.33, −2.39 and −2.30), O3 −2.70 (principal values −3.52, −2.41 and −2.18).", "Static permittivity, with the ions free and the cell held: 31.9 along b, and from 29.1 to 31.1 in the plane of a and c, with a mean of 30.7. Of the 25.4 that the ions add to the mean, 5.79 comes from the vibration at 169 cm⁻¹ (kinetic energy 49% O, 35% La and 12% Ti), 5.16 from that at 166 cm⁻¹ (58% O and 29% La) and 4.76 from that at 177 cm⁻¹ (52% O, 31% La and 12% Ti). The lowest vibration that adds 0.1 or more is at 105 cm⁻¹ (88% La), and adds 0.25. The polar vibrations' mean frequency, weighted by what each adds and taken over inverse squares, is 196 cm⁻¹.", "Optical vibrations at Γ, without the longitudinal shift, run from 88 to 721 cm⁻¹, and number 57. The lowest one's kinetic energy is 93% La, and the highest one's 100% O. With the field that a long polar wave brings, the polar vibrations reach 691 cm⁻¹ at most, so the highest frequency is still the 721 of one that isn't polar."]}, "run_times": {"this_calculation": ["Our DFT code, LDA DFPT Γ-point phonons, permittivity and Born charges with their ground state (20 atoms, 36 k-points, 144-point k-mesh for the field's response in a reduced basis): 1.9 min on 16 vCPUs (AMD EPYC)."]}}